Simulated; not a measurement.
{"formula": "BaCu2In", "space_group": "R-3m", "property": "optical response and colour of a metal", "method": {"name": "r²SCAN", "program": "dft", "known_error": "In our tests on 21 metals, its reflectance near 633 nm missed the measured one by 4 percentage points in the median, but by 19 to 28 in copper, TiN and AuAl₂, and in an earlier test by 38 in VN."}, "notes": ["The spectrum is that of independent particles, without local fields or spin–orbit coupling. The free electrons' damping isn't calculated, but taken as 0.1 eV. The transitions between bands are smeared by 0.1 eV, and their lifetimes, which would smooth peaks and dips, are left out.", "A reflectance is a flat surface's at normal incidence, and the colour is that of its mirror reflection in daylight. They and ε are means over polarisations. The film is free-standing and has that mean ε, and the sunlight is AM1.5G. The sphere is far smaller than the wavelength, and a value for a range is a mean over photon energy. The dip is the lowest clear local minimum from 390 to 750 nm, and its place is only rough.", "r²SCAN puts the filled d bands of Cu too high, so any transitions from them begin too low, in a true metal by some tenths of an eV.", "The lowest plasmon is taken as the first energy at which ε₁ rises through zero with an ε₂ under 2, or under 5 if that zero is sharp. The strongest peak of energy loss can lie far higher. Over 8 eV ε₁ often grazes zero, so the plasmon can be many eV wide, and another zero could have counted. Its energy hasn't been tested against measurement."], "structure": {"cell": {"a": 4.517, "c": 17.081}, "sites": [["Ba", "3a", 0, 0, 0], ["Cu", "6c", 0, 0, 0.186], ["In", "3b", 0, 0, 0.5]], "relaxed_in": "r²SCAN", "starting_structure": "a calculated one from the Alexandria database"}, "values": {"unscreened_plasma_energy_of_free_electrons_eV": 4.97, "least_unscreened_plasma_energy_over_polarisations_eV": 2.1, "polarisation_of_plasmon_and_onset": "across c", "lowest_plasmon_eV": 9.78, "interband_onset_eV": null, "reflectance_percent": {"450 nm": 35, "550 nm": 55, "633 nm": 65, "650 nm": 65}, "permittivity_at_633_nm": {"ε1": -8.7, "ε2": 10}, "dip_in_reflectance": {"wavelength_nm": 410, "reflectance_percent": 25}, "interband_ε2": {"0.5 eV": 32, "0.75 eV": 26, "1 eV": 20, "1.25 eV": 12, "1.5 eV": 11, "2 eV": 8.8, "3 eV": 4.6, "5 eV": 3.6}, "plasmonic_quality_−ε1/ε2_at_633_nm": 0.86, "colour_CIELAB": {"L*": 80, "a*": -1, "b*": 21, "C*": 21}, "sunlight_absorbed_by_an_opaque_piece_percent": 40, "daylight_through_a_10_nm_film_percent": 49, "width_of_hyperbolic_range_eV": 0.0, "absorption_of_a_small_sphere_in_water_um2_per_um3": {"400 to 700 nm": 33, "700 to 1350 nm": 6.4}, "mean_interband_ε2_from_800_to_2500_nm": 19}, "ground_state": {"method": "r²SCAN", "program": "dft", "energy_above_hull_meV_per_atom": 86, "magnetic_order": "none"}, "notes_on_the_results": {"notes": ["The free electrons' plasma energy is 4.97 eV (5.9 across c and 2.1 along c). The plasmon is given for light polarised across c, where the crystal conducts best. That polarisation's ε₁ first rises through zero at 2.93 eV, but with an ε₂ of 4.1 that is too damped to count as a plasmon. With such a loss a zero counts only if its width is under a fifth of its energy, and this one's width is 0.79 eV. The lowest zero that is sharp, or has little loss, is the plasmon at 9.78 eV.", "Up to 8 eV, the mean ε₂ of the transitions between bands has local peaks of 16 at 1.8 eV, 10 at 3.8 eV and 4.1 at 6.3 eV. For light polarised across c, the ε₂ of the transitions between bands is already over 1 at 0.3 eV, the lowest energy that is looked at, so no onset is given. A clear window, in which it stays under 1 just above the plasmon, is looked for only where the plasmon lies under 5 eV.", "At 633 nm, by axis, ε is −12 + 9.2i across c and −2.5 + 12i along c. Depending on the polarisation, it reflects 73% across c and 50% along c, a contrast of 23 points.", "Between 0.5 and 5 eV, a small sphere of it in water absorbs with its most prominent peak at 2.64 eV, where its cross-section for each volume is 56 μm² per μm³ and ε is −2.9 + 3.9i for the polarisation that absorbs most. By 5 eV that cross-section has risen further, to 122. The sphere's plasmon needs ε₁ near −3.5 and a small ε₂.", "From 0.41 eV to 1.79 eV, ε₁ is negative for one polarisation and positive for another, and that is the widest of several such stretches. But to count as hyperbolic it has to be larger in size than ε₂ in both, and no such range is 0.05 eV wide. Within that stretch it comes nearest at 1.48 eV, where ε is −13 + 10i across c and 6.8 + 13i along c."]}, "run_times": {"this_property": ["r²SCAN single point with independent-particle optics (4 atoms, 675 k-points, 65 bands, k·p interpolation between the k-points): 50 s on 4 vCPUs (Intel Xeon)."]}}